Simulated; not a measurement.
{"material": "NiSb on Si(001)", "family": "metallic compounds on silicon and germanium", "design": {"semiconductor": "Si", "face": "(001)", "contact": "NiSb"}, "name": "NiSb on Si(001)", "semiconductor": "Si", "semiconductor_face": "(001)", "contact": "NiSb", "contact_structure": "NiAs type", "contact_space_group": "P6_3/mmc", "spin": "none, so any magnetic order is left out", "terminating_element": null, "segregated_element": null, "method": "Periodic cells of alternating semiconductor and contact, each with two interfaces and its own orientation of the contact, which takes the strain. The learned potential PET-MAD chose each cell's endings and arrangement. Our DFT code then relaxed all but the semiconductor's middle in r²SCAN (PAW, 480 eV). A barrier joins r²SCAN's Fermi level to the bulk's HSE06 band edges through the electrostatic potential in that middle, with spin–orbit coupling in the valence edge. It and the interface energy are means of the cell's two interfaces. The interface energy is against the bulk semiconductor and the strained contact, whose strain energy is the learned potential's, at the chemical potentials given, which are in the middle of any range that is left free, and against the pure element for any added atoms. That with no reservoir has each cell at the potentials that favour it least, of those that the two crystals allow. A relaxation has settled once its forces are under 0.12 eV/Å and the next step promises under 0.03 eV, or once they are under 0.35 eV/Å and two steps have gained under 0.03 eV.", "check_against_measurements": {"summary": "This method failed its comparison with measurements on such contacts. Against published barriers of 12 compound contacts on Si and Ge, half of them sputtered nitrides and most with one reading, it was 0.30 eV off (root mean square). The difference between two contacts was 0.36 eV off, which is worse than the 0.26 eV of predicting none, and had the right sign in only 7 of 18 pairs that differ by 0.2 eV or more. Three of the nitrides, including the worst miss, had an amorphous layer at the interface, which the calculation lacks, but it fails without them too. SiGe and interface energies are unchecked. So these values are this method's, and aren't known to be a real contact's.", "properties": {}}, "notes": ["every interface is clean and at 0 K; the search lets the outer 3 to 4 Å of each crystal mix, which for a reactive metal can take up most or all of the contact, as that may be only 11 Å thick", "the search is short and can miss the lowest arrangement, and the barriers have no image lowering or band bending", "the k-mesh is shifted to leave out the zone's centre, so states at a band's very edge aren't sampled; a negative barrier means that the Fermi level lies in the band, and its size is rough", "VASP supplied the band edges' small steps from the k-mesh to the true extrema, and the spin–orbit shift"], "caution": "Some of these results are doubtful; see the notes after them.", "electron_barrier_eV": 0.52, "hole_barrier_eV": 0.6, "hse06_band_gap_eV": 1.12, "interface_energy_J_per_m2": 0.73, "interface_energy_with_no_reservoir_J_per_m2": 0.94, "values_are": "means over the cells", "cells_without_a_result": 0, "barrier_standard_error_eV": 0.1, "barrier_standard_error_is": "from the 0.14 eV by which such a contact's cells usually scatter", "chemical_potentials_against_the_elements_eV": {"Si": 0.0, "Ni": -0.25, "Sb": -0.25}, "cells": [{"contact_face": "(10-10)", "contact_strains_percent": [0.2, -2.1], "area_angstrom2": 118.4, "formula": "Ni62Sb48Si138", "electron_barrier_eV": 0.51, "hole_barrier_eV": 0.61, "interface_energy_J_per_m2": 0.61, "depth_of_the_deepest_atom_whose_bonding_differs_from_the_bulks_angstrom": 4.1, "k_mesh": [4, 2, 1], "largest_force_eV_per_angstrom": 0.052, "relaxation_settled": true, "thickest_mixed_layer_angstrom": 1.7, "contact_atoms": 110, "contact_atoms_over_3.6_angstrom_from_the_semiconductors": 62, "structure_from_the_learned_potential": {"lattice_angstrom": [[7.693, 0.0, 0.0], [0.0, 15.386, 0.0], [-0.007, -3.797, 38.082]], "species": ["Sb", "Sb", "Sb", "Sb", "Sb", "Sb", "Sb", "Sb", "Sb", "Sb", "Sb", "Sb", "Ni", "Ni", "Ni", "Ni", "Ni", "Ni", "Ni", "Ni", "Ni", "Ni", "Ni", "Ni", "Si", "Si", "Si", "Si", "Si", "Si", "Si", "Si", "Si", "Si", "Si", "Si", "Si", "Ni", "Si", "Si", "Si", "Si", "Si", "Si", "Si", "Si", "Si", "Si", "Si", "Si", "Si", "Si", "Si", "Si", "Si", "Si", "Si", "Si", "Si", "Si", "Si", "Si", "Si", "Si", "Si", "Si", "Si", "Si", "Si", "Si", "Si", "Si", "Si", "Si", "Si", "Si", "Si", "Si", "Si", "Si", "Si", "Si", "Si", "Si", "Si", "Si", "Si", "Si", "Si", "Si", "Si", "Si", "Si", "Si", "Si", "Si", "Si", "Si", "Si", "Si", "Si", "Si", "Si", "Si", "Si", "Si", "Si", "Si", "Si", "Si", "Si", "Si", "Si", "Si", "Si", "Si", "Si", "Si", "Si", "Si", "Si", "Si", "Si", "Si", "Si", "Si", "Si", "Si", "Si", "Si", "Si", "Si", "Si", "Si", "Si", "Si", "Si", "Si", "Si", "Si", "Si", "Si", "Si", "Si", "Si", "Si", "Si", "Si", "Si", "Si", "Si", "Si", "Si", "Si", "Si", "Si", "Si", "Si", "Ni", "Ni", "Ni", "Si", "Si", "Si", "Si", "Si", "Ni", "Ni", "Ni", "Ni", "Ni", "Ni", "Ni", "Ni", "Ni", "Ni", "Sb", "Sb", "Sb", "Sb", "Sb", "Sb", "Sb", "Sb", "Sb", "Sb", "Sb", "Sb", "Ni", "Ni", "Ni", "Ni", "Ni", "Ni", "Ni", "Ni", "Ni", "Ni", "Ni", "Ni", "Sb", "Sb", "Sb", "Sb", "Sb", "Sb", "Sb", "Sb", "Sb", "Sb", "Sb", "Sb", "Ni", "Ni", "Ni", "Ni", "Ni", "Ni", "Ni", "Ni", "Ni", "Ni", "Ni", "Ni", "Sb", "Sb", "Sb", "Sb", "Sb", "Sb", "Sb", "Sb", "Sb", "Sb", "Sb", "Sb", "Ni", "Ni", "Ni", "Ni", "Ni", "Ni", "Ni", "Ni", "Ni", "Ni", "Ni", "Ni"], "cartesian_positions_angstrom": [[7.698, 0.674, -14.525], [3.85, 0.675, -14.524], [3.844, 10.991, -14.515], [0.012, 10.991, -14.515], [7.699, 5.854, -14.274], [3.848, 5.853, -14.273], [5.775, 8.49, -13.346], [5.776, 3.263, -13.24], [1.93, 13.526, -13.312], [5.777, 13.531, -13.304], [1.929, 8.324, -13.195], [1.93, 3.307, -13.193], [7.69, 1.848, -12.293], [3.862, 1.848, -12.292], [3.845, 9.798, -12.242], [0.014, 9.796, -12.241], [3.848, 14.821, -12.075], [7.708, 14.821, -12.075], [7.7, 12.214, -12.085], [3.852, 12.215, -12.084], [7.505, 7.195, -11.931], [4.044, 7.195, -11.933], [3.867, 4.43, -11.717], [7.683, 4.432, -11.717], [5.775, 10.976, -11.562], [5.777, 0.678, -11.526], [1.929, 10.969, -11.571], [5.776, 5.706, -11.448], [1.931, 0.707, -11.402], [3.861, 8.815, -10.227], [7.691, 8.816, -10.226], [0.016, 2.663, -10.231], [3.84, 2.664, -10.23], [0.007, 13.517, -10.248], [3.846, 13.517, -10.248], [0.11, 6.004, -10.031], [3.745, 6.003, -10.033], [1.929, 4.085, -9.871], [1.928, 1.796, -9.072], [1.929, 9.466, -8.971], [5.775, 9.482, -8.959], [5.775, 2.034, -8.951], [5.773, 13.474, -8.895], [1.926, 13.453, -8.888], [5.774, 5.805, -8.735], [1.929, 5.917, -8.543], [1.926, 11.47, -7.591], [5.773, 11.488, -7.586], [5.771, 0.05, -7.561], [1.925, 15.372, -7.5], [1.926, 3.799, -7.49], [5.771, 3.851, -7.453], [5.772, 7.721, -7.412], [1.925, 7.826, -7.298], [3.849, 11.511, -6.183], [3.862, 0.02, -6.15], [3.841, 3.837, -6.121], [3.876, 7.704, -6.054], [0.002, 11.511, -6.183], [-0.012, 0.02, -6.15], [0.008, 3.837, -6.122], [-0.026, 7.704, -6.054], [3.846, 13.462, -4.76], [3.846, 1.923, -4.76], [3.846, 5.77, -4.76], [3.846, 9.616, -4.76], [0.0, 13.462, -4.76], [0.0, 1.923, -4.76], [0.0, 5.77, -4.76], [0.0, 9.616, -4.76], [5.77, 9.616, -3.4], [5.77, 13.462, -3.4], [5.77, 1.923, -3.4], [5.77, 5.77, -3.4], [1.923, 9.616, -3.4], [1.923, 13.462, -3.4], [1.923, 1.923, -3.4], [1.923, 5.77, -3.4], [5.77, 11.539, -2.04], [5.77, 15.386, -2.04], [5.77, 3.846, -2.04], [5.77, 7.693, -2.04], [1.923, 11.539, -2.04], [1.923, 15.386, -2.04], [1.923, 3.846, -2.04], [1.923, 7.693, -2.04], [0.0, 7.693, -0.68], [0.0, 11.539, -0.68], [0.0, 0.0, -0.68], [0.0, 3.846, -0.68], [3.846, 7.693, -0.68], [3.846, 11.539, -0.68], [3.846, 0.0, -0.68], [3.846, 3.846, -0.68], [0.0, 9.616, 0.68], [0.0, 13.462, 0.68], [0.0, 1.923, 0.68], [0.0, 5.77, 0.68], [3.846, 9.616, 0.68], [3.846, 13.462, 0.68], [3.846, 1.923, 0.68], [3.846, 5.77, 0.68], [1.923, 5.77, 2.04], [1.923, 9.616, 2.04], [1.923, 13.462, 2.04], [1.923, 1.923, 2.04], [5.77, 5.77, 2.04], [5.77, 9.616, 2.04], [5.77, 13.462, 2.04], [5.77, 1.923, 2.04], [1.923, 7.693, 3.4], [1.923, 11.539, 3.4], [1.923, 15.386, 3.4], [1.923, 3.846, 3.4], [5.77, 7.693, 3.4], [5.77, 11.539, 3.4], [5.77, 15.386, 3.4], [5.77, 3.846, 3.4], [3.846, 3.846, 4.76], [3.846, 7.693, 4.76], [3.846, 11.539, 4.76], [3.846, 0.0, 4.76], [0.0, 3.846, 4.76], [0.0, 7.693, 4.76], [0.0, 11.539, 4.76], [0.0, 0.0, 4.76], [3.835, 5.764, 6.087], [3.842, 9.62, 6.187], [3.846, 13.46, 6.069], [3.829, 1.928, 6.158], [7.7, 5.764, 6.087], [7.695, 9.62, 6.188], [7.693, 13.46, 6.07], [0.014, 1.929, 6.158], [5.769, 13.419, 7.386], [1.923, 13.439, 7.392], [5.767, 5.787, 7.404], [1.92, 5.77, 7.438], [5.768, 1.902, 7.513], [5.768, 9.617, 7.597], [1.922, 9.624, 7.603], [1.922, 1.969, 7.589], [5.765, 3.896, 8.797], [1.92, 15.316, 8.798], [5.765, 15.287, 8.794], [1.921, 7.61, 8.88], [5.767, 7.604, 8.877], [1.922, 11.639, 8.888], [5.768, 11.629, 8.889], [1.92, 3.963, 8.939], [3.838, 14.561, 10.085], [0.004, 14.562, 10.084], [3.85, 7.267, 10.205], [7.685, 7.268, 10.206], [3.845, 12.062, 10.207], [7.691, 12.063, 10.207], [7.6, 4.386, 10.251], [3.93, 4.389, 10.251], [5.771, 2.746, 10.818], [1.923, 0.167, 11.088], [5.767, 0.094, 11.117], [7.65, 1.377, 11.295], [3.887, 1.381, 11.29], [1.918, 9.698, 11.688], [5.765, 9.678, 11.713], [1.919, 4.559, 11.769], [0.106, 5.891, 12.007], [3.733, 5.891, 12.009], [7.683, 13.569, 12.089], [3.855, 13.568, 12.089], [3.844, 8.474, 12.142], [7.687, 8.474, 12.143], [3.843, 10.908, 12.161], [7.689, 10.909, 12.16], [3.769, 3.368, 12.316], [0.071, 3.367, 12.318], [5.766, 7.059, 13.251], [5.768, 12.322, 13.271], [1.921, 12.33, 13.266], [1.92, 1.877, 13.263], [1.92, 7.2, 13.364], [5.765, 2.086, 13.382], [7.677, 14.745, 14.414], [3.852, 14.745, 14.413], [7.681, 4.63, 14.518], [3.847, 4.628, 14.519], [3.845, 9.721, 14.51], [7.684, 9.722, 14.51], [5.766, 8.417, 15.604], [5.766, 3.331, 15.734], [5.763, 13.544, 15.656], [1.919, 8.451, 15.674], [1.918, 3.307, 15.695], [1.917, 13.546, 15.653], [5.765, 5.89, 15.652], [5.766, 0.727, 15.542], [5.765, 11.01, 15.63], [1.919, 5.882, 15.667], [1.919, 0.718, 15.532], [1.919, 11.022, 15.622], [7.686, 7.158, 16.807], [7.694, 2.008, 16.787], [7.688, 12.301, 16.786], [3.845, 7.159, 16.808], [3.837, 2.007, 16.787], [3.841, 12.301, 16.786], [5.766, 9.723, 17.88], [5.766, 4.596, 17.94], [5.765, 14.876, 17.88], [1.919, 9.739, 17.902], [1.919, 4.584, 17.926], [1.919, 14.876, 17.875], [3.843, 8.445, 19.048], [3.838, 3.304, 19.083], [3.841, 13.595, 19.06], [7.689, 8.445, 19.048], [7.694, 3.304, 19.083], [7.69, 13.595, 19.06], [3.839, 5.869, 19.079], [3.84, 0.758, 19.07], [3.842, 11.025, 19.044], [7.693, 5.869, 19.079], [7.692, 0.758, 19.07], [7.69, 11.025, 19.044], [5.766, 7.168, 20.198], [5.766, 2.024, 20.273], [5.766, 12.308, 20.187], [1.92, 7.149, 20.215], [1.92, 2.028, 20.282], [1.919, 12.324, 20.205], [3.843, 9.734, 21.29], [3.838, 4.566, 21.352], [3.844, 14.899, 21.357], [7.691, 9.734, 21.29], [7.697, 4.566, 21.352], [7.69, 14.899, 21.357], [1.921, 8.456, 22.439], [1.92, 3.315, 22.563], [1.921, 13.61, 22.474], [5.768, 8.464, 22.45], [5.768, 3.316, 22.529], [5.767, 13.586, 22.425], [1.922, 5.852, 22.496], [1.921, 0.772, 22.59], [1.921, 11.014, 22.436], [5.768, 5.889, 22.416], [5.767, 0.77, 22.605], [5.768, 11.008, 22.433]]}, "structure_relaxed_in_r2scan": {"lattice_angstrom": [[7.693, 0.0, 0.0], [0.0, 15.386, 0.0], [-0.003, -3.79, 38.147]], "species": ["Sb", "Sb", "Sb", "Sb", "Sb", "Sb", "Sb", "Sb", "Sb", "Sb", "Sb", "Sb", "Ni", "Ni", "Ni", "Ni", "Ni", "Ni", "Ni", "Ni", "Ni", "Ni", "Ni", "Ni", "Si", "Si", "Si", "Si", "Si", "Si", "Si", "Si", "Si", "Si", "Si", "Si", "Si", "Ni", "Si", "Si", "Si", "Si", "Si", "Si", "Si", "Si", "Si", "Si", "Si", "Si", "Si", "Si", "Si", "Si", "Si", "Si", "Si", "Si", "Si", "Si", "Si", "Si", "Si", "Si", "Si", "Si", "Si", "Si", "Si", "Si", "Si", "Si", "Si", "Si", "Si", "Si", "Si", "Si", "Si", "Si", "Si", "Si", "Si", "Si", "Si", "Si", "Si", "Si", "Si", "Si", "Si", "Si", "Si", "Si", "Si", "Si", "Si", "Si", "Si", "Si", "Si", "Si", "Si", "Si", "Si", "Si", "Si", "Si", "Si", "Si", "Si", "Si", "Si", "Si", "Si", "Si", "Si", "Si", "Si", "Si", "Si", "Si", "Si", "Si", "Si", "Si", "Si", "Si", "Si", "Si", "Si", "Si", "Si", "Si", "Si", "Si", "Si", "Si", "Si", "Si", "Si", "Si", "Si", "Si", "Si", "Si", "Si", "Si", "Si", "Si", "Si", "Si", "Si", "Si", "Si", "Si", "Si", "Si", "Ni", "Ni", "Ni", "Si", "Si", "Si", "Si", "Si", "Ni", "Ni", "Ni", "Ni", "Ni", "Ni", "Ni", "Ni", "Ni", "Ni", "Sb", "Sb", "Sb", "Sb", "Sb", "Sb", "Sb", "Sb", "Sb", "Sb", "Sb", "Sb", "Ni", "Ni", "Ni", "Ni", "Ni", "Ni", "Ni", "Ni", "Ni", "Ni", "Ni", "Ni", "Sb", "Sb", "Sb", "Sb", "Sb", "Sb", "Sb", "Sb", "Sb", "Sb", "Sb", "Sb", "Ni", "Ni", "Ni", "Ni", "Ni", "Ni", "Ni", "Ni", "Ni", "Ni", "Ni", "Ni", "Sb", "Sb", "Sb", "Sb", "Sb", "Sb", "Sb", "Sb", "Sb", "Sb", "Sb", "Sb", "Ni", "Ni", "Ni", "Ni", "Ni", "Ni", "Ni", "Ni", "Ni", "Ni", "Ni", "Ni"], "cartesian_positions_angstrom": [[7.698, 0.656, -14.54], [3.843, 0.656, -14.54], [3.836, 10.993, -14.526], [0.012, 10.993, -14.526], [7.701, 5.852, -14.296], [3.84, 5.852, -14.296], [5.77, 8.47, -13.362], [5.77, 3.263, -13.277], [1.925, 13.531, -13.373], [5.771, 13.528, -13.36], [1.924, 8.283, -13.194], [1.923, 3.328, -13.234], [7.679, 1.85, -12.342], [3.862, 1.85, -12.343], [3.842, 9.8, -12.3], [0.006, 9.8, -12.3], [3.83, 14.806, -12.112], [7.712, 14.805, -12.112], [7.7, 12.232, -12.131], [3.841, 12.232, -12.131], [7.471, 7.203, -11.888], [4.068, 7.203, -11.888], [3.884, 4.391, -11.74], [7.655, 4.39, -11.74], [5.771, 10.984, -11.579], [5.771, 0.636, -11.583], [1.925, 10.963, -11.587], [5.769, 5.668, -11.446], [1.925, 0.703, -11.449], [3.855, 8.85, -10.251], [7.681, 8.85, -10.251], [0.027, 2.631, -10.251], [3.815, 2.632, -10.252], [0.004, 13.512, -10.256], [3.84, 13.512, -10.256], [0.124, 5.932, -10.048], [3.721, 5.932, -10.048], [1.922, 4.123, -9.865], [1.921, 1.859, -9.026], [1.922, 9.488, -8.985], [5.768, 9.501, -8.968], [5.768, 2.028, -8.963], [5.768, 13.465, -8.903], [1.922, 13.459, -8.891], [5.769, 5.789, -8.75], [1.923, 5.903, -8.513], [1.923, 11.483, -7.586], [5.769, 11.491, -7.577], [5.769, 0.042, -7.573], [1.923, 15.386, -7.508], [1.923, 3.803, -7.457], [5.769, 3.845, -7.453], [5.769, 7.719, -7.433], [1.923, 7.84, -7.311], [3.843, 11.514, -6.177], [3.862, 0.02, -6.153], [3.846, 3.84, -6.11], [3.877, 7.699, -6.06], [0.004, 11.514, -6.176], [-0.016, 0.02, -6.153], [-0.001, 3.84, -6.11], [-0.032, 7.699, -6.06], [3.846, 13.462, -4.76], [3.846, 1.923, -4.76], [3.846, 5.77, -4.76], [3.846, 9.616, -4.76], [0.0, 13.462, -4.76], [0.0, 1.923, -4.76], [0.0, 5.77, -4.76], [0.0, 9.616, -4.76], [5.77, 9.616, -3.4], [5.77, 13.462, -3.4], [5.77, 1.923, -3.4], [5.77, 5.77, -3.4], [1.923, 9.616, -3.4], [1.923, 13.462, -3.4], [1.923, 1.923, -3.4], [1.923, 5.77, -3.4], [5.77, 11.539, -2.04], [5.77, 15.386, -2.04], [5.77, 3.846, -2.04], [5.77, 7.693, -2.04], [1.923, 11.539, -2.04], [1.923, 15.386, -2.04], [1.923, 3.846, -2.04], [1.923, 7.693, -2.04], [0.0, 7.693, -0.68], [0.0, 11.539, -0.68], [0.0, 0.0, -0.68], [0.0, 3.846, -0.68], [3.846, 7.693, -0.68], [3.846, 11.539, -0.68], [3.846, 0.0, -0.68], [3.846, 3.846, -0.68], [0.0, 9.616, 0.68], [0.0, 13.462, 0.68], [0.0, 1.923, 0.68], [0.0, 5.77, 0.68], [3.846, 9.616, 0.68], [3.846, 13.462, 0.68], [3.846, 1.923, 0.68], [3.846, 5.77, 0.68], [1.923, 5.77, 2.04], [1.923, 9.616, 2.04], [1.923, 13.462, 2.04], [1.923, 1.923, 2.04], [5.77, 5.77, 2.04], [5.77, 9.616, 2.04], [5.77, 13.462, 2.04], [5.77, 1.923, 2.04], [1.923, 7.693, 3.4], [1.923, 11.539, 3.4], [1.923, 15.386, 3.4], [1.923, 3.846, 3.4], [5.77, 7.693, 3.4], [5.77, 11.539, 3.4], [5.77, 15.386, 3.4], [5.77, 3.846, 3.4], [3.846, 3.846, 4.76], [3.846, 7.693, 4.76], [3.846, 11.539, 4.76], [3.846, 0.0, 4.76], [0.0, 3.846, 4.76], [0.0, 7.693, 4.76], [0.0, 11.539, 4.76], [0.0, 0.0, 4.76], [3.836, 5.766, 6.093], [3.848, 9.621, 6.177], [3.846, 13.462, 6.08], [3.825, 1.925, 6.146], [7.703, 5.766, 6.093], [7.692, 9.621, 6.176], [7.693, 13.462, 6.08], [0.021, 1.926, 6.146], [5.77, 13.421, 7.404], [1.923, 13.438, 7.408], [5.77, 5.792, 7.415], [1.923, 5.772, 7.45], [5.77, 1.882, 7.481], [5.77, 9.625, 7.583], [1.923, 9.636, 7.58], [1.923, 1.958, 7.586], [5.77, 3.872, 8.752], [1.924, 15.314, 8.814], [5.77, 15.293, 8.808], [1.923, 7.641, 8.872], [5.769, 7.626, 8.878], [1.923, 11.63, 8.9], [5.769, 11.618, 8.897], [1.923, 3.954, 8.952], [3.848, 14.603, 10.159], [-0.001, 14.603, 10.159], [3.845, 7.323, 10.21], [7.694, 7.323, 10.21], [3.849, 12.036, 10.224], [7.69, 12.036, 10.224], [7.592, 4.387, 10.262], [3.947, 4.387, 10.262], [5.769, 2.954, 10.822], [1.923, 0.261, 11.058], [5.769, 0.256, 11.062], [7.668, 1.532, 11.229], [3.871, 1.532, 11.228], [1.922, 9.665, 11.673], [5.768, 9.642, 11.682], [1.923, 4.574, 11.766], [0.116, 5.918, 11.971], [3.729, 5.918, 11.971], [7.68, 13.456, 12.09], [3.856, 13.456, 12.09], [3.846, 8.461, 12.207], [7.691, 8.461, 12.207], [3.849, 10.876, 12.202], [7.689, 10.876, 12.202], [3.751, 3.418, 12.388], [0.094, 3.418, 12.387], [5.768, 7.007, 13.277], [5.768, 12.322, 13.318], [1.922, 12.333, 13.303], [1.923, 1.851, 13.253], [1.922, 7.162, 13.393], [5.769, 2.035, 13.337], [7.686, 14.738, 14.397], [3.851, 14.738, 14.397], [7.685, 4.624, 14.559], [3.852, 4.624, 14.56], [3.852, 9.701, 14.517], [7.685, 9.701, 14.517], [5.768, 8.406, 15.604], [5.768, 3.312, 15.723], [5.769, 13.553, 15.669], [1.922, 8.451, 15.691], [1.922, 3.301, 15.713], [1.922, 13.546, 15.672], [5.768, 5.876, 15.674], [5.768, 0.735, 15.54], [5.768, 11.007, 15.62], [1.922, 5.878, 15.662], [1.922, 0.72, 15.552], [1.922, 11.009, 15.606], [7.69, 7.147, 16.833], [7.694, 1.991, 16.808], [7.691, 12.304, 16.805], [3.846, 7.147, 16.833], [3.842, 1.991, 16.808], [3.845, 12.304, 16.805], [5.768, 9.732, 17.896], [5.768, 4.59, 17.953], [5.768, 14.868, 17.889], [1.922, 9.74, 17.924], [1.922, 4.594, 17.941], [1.922, 14.867, 17.89], [3.845, 8.444, 19.07], [3.841, 3.299, 19.094], [3.848, 13.591, 19.094], [7.691, 8.444, 19.07], [7.695, 3.299, 19.094], [7.688, 13.591, 19.094], [3.844, 5.868, 19.114], [3.842, 0.75, 19.09], [3.844, 11.026, 19.068], [7.692, 5.868, 19.114], [7.694, 0.75, 19.09], [7.692, 11.026, 19.068], [5.768, 7.171, 20.224], [5.768, 2.024, 20.326], [5.768, 12.298, 20.216], [1.922, 7.15, 20.247], [1.921, 2.028, 20.322], [1.922, 12.316, 20.232], [3.845, 9.735, 21.314], [3.835, 4.562, 21.383], [3.843, 14.903, 21.383], [7.691, 9.735, 21.314], [7.7, 4.562, 21.383], [7.692, 14.903, 21.383], [1.921, 8.451, 22.48], [1.921, 3.314, 22.588], [1.921, 13.597, 22.536], [5.768, 8.452, 22.491], [5.768, 3.323, 22.578], [5.768, 13.578, 22.473], [1.921, 5.85, 22.572], [1.921, 0.765, 22.604], [1.921, 11.013, 22.478], [5.768, 5.899, 22.469], [5.768, 0.76, 22.645], [5.768, 11.013, 22.483]]}}, {"contact_face": "(10-11)", "contact_strains_percent": [3.1, -1.1], "area_angstrom2": 74.0, "formula": "Ni31Sb24Si80", "electron_barrier_eV": 0.52, "hole_barrier_eV": 0.6, "interface_energy_J_per_m2": 0.84, "depth_of_the_deepest_atom_whose_bonding_differs_from_the_bulks_angstrom": 4.1, "k_mesh": [4, 4, 1], "largest_force_eV_per_angstrom": 0.059, "relaxation_settled": true, "thickest_mixed_layer_angstrom": 0.8, "contact_atoms": 55, "contact_atoms_over_3.6_angstrom_from_the_semiconductors": 27, "structure_from_the_learned_potential": {"lattice_angstrom": [[3.846, 7.693, 0.0], [-7.693, 3.846, 0.0], [-3.018, 2.842, 33.563]], "species": ["Ni", "Ni", "Ni", "Sb", "Sb", "Sb", "Ni", "Ni", "Sb", "Sb", "Sb", "Ni", "Ni", "Ni", "Ni", "Si", "Si", "Si", "Si", "Si", "Ni", "Ni", "Si", "Si", "Si", "Si", "Si", "Si", "Si", "Si", "Si", "Si", "Si", "Si", "Si", "Si", "Si", "Si", "Si", "Si", "Si", "Si", "Si", "Si", "Si", "Si", "Si", "Si", "Si", "Si", "Si", "Si", "Si", "Si", "Si", "Si", "Si", "Si", "Si", "Si", "Si", "Si", "Si", "Si", "Si", "Si", "Si", "Si", "Si", "Si", "Si", "Si", "Si", "Si", "Si", "Si", "Si", "Si", "Si", "Si", "Si", "Si", "Si", "Si", "Si", "Si", "Si", "Si", "Si", "Si", "Si", "Si", "Ni", "Ni", "Si", "Ni", "Si", "Si", "Si", "Si", "Ni", "Ni", "Ni", "Sb", "Ni", "Sb", "Sb", "Ni", "Sb", "Sb", "Sb", "Ni", "Ni", "Ni", "Sb", "Sb", "Sb", "Ni", "Ni", "Ni", "Sb", "Sb", "Sb", "Ni", "Ni", "Ni", "Sb", "Sb", "Sb", "Ni", "Ni", "Ni", "Sb", "Sb", "Sb"], "cartesian_positions_angstrom": [[2.948, 7.434, -14.038], [-0.96, 6.031, -14.04], [-4.888, 4.83, -13.931], [-5.711, 7.234, -12.93], [-1.757, 1.809, -12.758], [-1.707, 8.201, -12.722], [-4.182, 2.727, -12.623], [-4.185, 9.329, -12.568], [1.067, 6.365, -12.509], [-2.724, 4.942, -12.429], [-6.601, 3.674, -12.309], [-0.318, 4.174, -11.815], [-3.671, 7.154, -11.496], [0.304, 8.327, -11.036], [-5.758, 5.639, -11.037], [-0.11, 2.382, -10.417], [-3.934, 2.826, -10.356], [-3.842, 9.142, -10.305], [-0.068, 5.934, -10.116], [-3.689, 5.667, -9.869], [-1.905, 3.902, -9.791], [-1.941, 7.636, -9.775], [-2.05, 1.542, -9.382], [-1.913, 9.808, -9.036], [1.965, 5.717, -8.89], [-5.83, 5.783, -8.782], [-1.812, 5.794, -8.454], [1.926, 7.688, -7.57], [-1.903, 3.673, -7.476], [1.919, 3.861, -7.465], [-5.84, 3.858, -7.461], [-1.882, 7.918, -7.443], [0.038, 7.704, -6.125], [-3.857, 3.834, -6.145], [-3.842, 7.71, -6.12], [-7.738, 3.853, -6.139], [0.006, 3.815, -6.108], [0.0, 9.616, -4.76], [-3.846, 5.77, -4.76], [-3.846, 9.616, -4.76], [0.0, 1.923, -4.76], [0.0, 5.77, -4.76], [1.923, 5.77, -3.4], [-1.923, 1.923, -3.4], [-1.923, 5.77, -3.4], [-1.923, 9.616, -3.4], [-5.77, 5.77, -3.4], [1.923, 7.693, -2.04], [-1.923, 3.846, -2.04], [-1.923, 7.693, -2.04], [-5.77, 3.846, -2.04], [-5.77, 7.693, -2.04], [-3.846, 7.693, -0.68], [-7.693, 3.846, -0.68], [0.0, 3.846, -0.68], [0.0, 7.693, -0.68], [-3.846, 3.846, -0.68], [-3.846, 9.616, 0.68], [0.0, 1.923, 0.68], [0.0, 5.77, 0.68], [0.0, 9.616, 0.68], [-3.846, 5.77, 0.68], [-1.923, 5.77, 2.04], [-1.923, 9.616, 2.04], [-5.77, 5.77, 2.04], [1.923, 5.77, 2.04], [-1.923, 1.923, 2.04], [-1.923, 7.693, 3.4], [-5.77, 3.846, 3.4], [-5.77, 7.693, 3.4], [1.923, 7.693, 3.4], [-1.923, 3.846, 3.4], [0.0, 3.846, 4.76], [0.0, 7.693, 4.76], [-3.846, 3.846, 4.76], [-3.846, 7.693, 4.76], [-3.846, 11.539, 4.76], [0.002, 5.733, 6.117], [0.002, 9.631, 6.091], [-3.856, 5.763, 6.183], [-3.872, 9.609, 6.111], [0.011, 1.948, 6.123], [-1.93, 9.653, 7.402], [-1.934, 1.976, 7.436], [1.913, 5.709, 7.463], [-5.8, 5.872, 7.544], [-1.876, 5.731, 7.52], [1.861, 7.689, 8.67], [-5.56, 3.826, 8.782], [-1.916, 7.769, 8.778], [-5.67, 7.791, 9.055], [-2.096, 3.683, 9.075], [-1.41, 5.692, 9.882], [-6.405, 5.687, 9.89], [3.751, 7.56, 9.95], [-3.883, 4.796, 9.998], [0.038, 7.89, 10.1], [-3.651, 7.252, 10.252], [-0.0, 3.767, 10.387], [-3.772, 2.578, 10.676], [-5.814, 3.476, 11.024], [-4.04, 9.45, 11.179], [0.327, 2.483, 12.259], [-1.081, 6.419, 12.293], [0.337, 8.64, 12.324], [-4.937, 5.398, 12.335], [2.771, 7.789, 12.384], [-3.476, 7.436, 12.563], [1.796, 4.615, 12.683], [-2.076, 3.167, 12.789], [-2.059, 9.505, 12.83], [-6.679, 4.162, 13.851], [-2.86, 5.369, 13.942], [0.926, 6.669, 13.928], [0.28, 2.49, 15.041], [-3.566, 7.565, 15.178], [0.289, 8.875, 15.085], [1.693, 4.687, 15.311], [-2.171, 9.831, 15.347], [-2.19, 3.383, 15.35], [-0.785, 5.601, 15.576], [3.075, 6.899, 15.538], [-4.647, 4.34, 15.55], [-1.461, 1.397, 16.715], [-5.408, 6.52, 16.727], [-1.494, 7.828, 16.743], [1.596, 4.88, 17.946], [-2.224, 10.043, 17.921], [-2.197, 3.59, 17.934], [3.009, 7.09, 18.161], [-4.663, 4.562, 18.171], [-0.863, 5.82, 18.144], [0.588, 8.055, 18.339], [0.545, 1.627, 18.357], [-3.32, 6.752, 18.316]]}, "structure_relaxed_in_r2scan": {"lattice_angstrom": [[3.846, 7.693, 0.0], [-7.693, 3.846, 0.0], [-3.047, 2.822, 33.62]], "species": ["Ni", "Ni", "Ni", "Sb", "Sb", "Sb", "Ni", "Ni", "Sb", "Sb", "Sb", "Ni", "Ni", "Ni", "Ni", "Si", "Si", "Si", "Si", "Si", "Ni", "Ni", "Si", "Si", "Si", "Si", "Si", "Si", "Si", "Si", "Si", "Si", "Si", "Si", "Si", "Si", "Si", "Si", "Si", "Si", "Si", "Si", "Si", "Si", "Si", "Si", "Si", "Si", "Si", "Si", "Si", "Si", "Si", "Si", "Si", "Si", "Si", "Si", "Si", "Si", "Si", "Si", "Si", "Si", "Si", "Si", "Si", "Si", "Si", "Si", "Si", "Si", "Si", "Si", "Si", "Si", "Si", "Si", "Si", "Si", "Si", "Si", "Si", "Si", "Si", "Si", "Si", "Si", "Si", "Si", "Si", "Si", "Ni", "Ni", "Si", "Ni", "Si", "Si", "Si", "Si", "Ni", "Ni", "Ni", "Sb", "Ni", "Sb", "Sb", "Ni", "Sb", "Sb", "Sb", "Ni", "Ni", "Ni", "Sb", "Sb", "Sb", "Ni", "Ni", "Ni", "Sb", "Sb", "Sb", "Ni", "Ni", "Ni", "Sb", "Sb", "Sb", "Ni", "Ni", "Ni", "Sb", "Sb", "Sb"], "cartesian_positions_angstrom": [[2.98, 7.427, -14.081], [-0.912, 6.022, -14.041], [-4.838, 4.807, -14.01], [-5.646, 7.213, -12.968], [-1.716, 1.783, -12.774], [-1.692, 8.177, -12.755], [-4.168, 2.69, -12.661], [-4.108, 9.343, -12.589], [1.134, 6.327, -12.511], [-2.706, 4.894, -12.402], [-6.534, 3.723, -12.291], [-0.297, 4.173, -11.799], [-3.634, 7.148, -11.513], [0.321, 8.287, -11.073], [-5.82, 5.748, -11.016], [-0.136, 2.45, -10.291], [-3.958, 2.765, -10.381], [-3.851, 9.111, -10.306], [-0.087, 5.929, -10.124], [-3.73, 5.73, -9.835], [-2.029, 3.898, -9.756], [-1.932, 7.6, -9.763], [-2.06, 1.509, -9.426], [-1.951, 9.808, -9.047], [1.93, 5.694, -8.897], [-5.848, 5.784, -8.744], [-1.827, 5.777, -8.433], [1.937, 7.682, -7.581], [-1.918, 3.673, -7.459], [1.922, 3.865, -7.438], [-5.854, 3.838, -7.456], [-1.884, 7.903, -7.445], [0.047, 7.708, -6.143], [-3.872, 3.828, -6.144], [-3.829, 7.714, -6.116], [-7.748, 3.853, -6.117], [-0.004, 3.823, -6.106], [0.0, 9.616, -4.76], [-3.846, 5.77, -4.76], [-3.846, 9.616, -4.76], [0.0, 1.923, -4.76], [0.0, 5.77, -4.76], [1.923, 5.77, -3.4], [-1.923, 1.923, -3.4], [-1.923, 5.77, -3.4], [-1.923, 9.616, -3.4], [-5.77, 5.77, -3.4], [1.923, 7.693, -2.04], [-1.923, 3.846, -2.04], [-1.923, 7.693, -2.04], [-5.77, 3.846, -2.04], [-5.77, 7.693, -2.04], [-3.846, 7.693, -0.68], [-7.693, 3.846, -0.68], [0.0, 3.846, -0.68], [0.0, 7.693, -0.68], [-3.846, 3.846, -0.68], [-3.846, 9.616, 0.68], [0.0, 1.923, 0.68], [0.0, 5.77, 0.68], [0.0, 9.616, 0.68], [-3.846, 5.77, 0.68], [-1.923, 5.77, 2.04], [-1.923, 9.616, 2.04], [-5.77, 5.77, 2.04], [1.923, 5.77, 2.04], [-1.923, 1.923, 2.04], [-1.923, 7.693, 3.4], [-5.77, 3.846, 3.4], [-5.77, 7.693, 3.4], [1.923, 7.693, 3.4], [-1.923, 3.846, 3.4], [0.0, 3.846, 4.76], [0.0, 7.693, 4.76], [-3.846, 3.846, 4.76], [-3.846, 7.693, 4.76], [-3.846, 11.539, 4.76], [-0.004, 5.745, 6.111], [0.0, 9.623, 6.09], [-3.833, 5.776, 6.184], [-3.871, 9.618, 6.108], [0.012, 1.939, 6.115], [-1.929, 9.645, 7.422], [-1.927, 1.978, 7.436], [1.906, 5.707, 7.473], [-5.792, 5.854, 7.524], [-1.871, 5.738, 7.525], [1.874, 7.694, 8.684], [-5.531, 3.841, 8.782], [-1.904, 7.76, 8.801], [-5.676, 7.764, 9.029], [-2.104, 3.727, 9.019], [-1.362, 5.665, 9.877], [-6.406, 5.672, 9.891], [3.774, 7.569, 9.948], [-3.872, 4.769, 10.05], [0.05, 7.92, 10.109], [-3.676, 7.252, 10.245], [-0.007, 3.744, 10.341], [-3.778, 2.56, 10.663], [-5.807, 3.467, 11.039], [-4.034, 9.465, 11.193], [0.302, 2.48, 12.254], [-1.101, 6.416, 12.277], [0.316, 8.613, 12.356], [-4.961, 5.407, 12.324], [2.754, 7.805, 12.392], [-3.51, 7.445, 12.59], [1.757, 4.65, 12.643], [-2.111, 3.192, 12.757], [-2.073, 9.507, 12.842], [-6.678, 4.157, 13.853], [-2.89, 5.372, 13.953], [0.925, 6.672, 13.958], [0.273, 2.501, 15.032], [-3.574, 7.558, 15.185], [0.29, 8.864, 15.102], [1.711, 4.698, 15.334], [-2.164, 9.809, 15.372], [-2.213, 3.367, 15.325], [-0.79, 5.58, 15.589], [3.083, 6.9, 15.548], [-4.657, 4.341, 15.567], [-1.444, 1.395, 16.711], [-5.419, 6.507, 16.738], [-1.508, 7.812, 16.768], [1.596, 4.85, 17.983], [-2.222, 10.023, 17.963], [-2.183, 3.564, 17.948], [3.001, 7.062, 18.179], [-4.687, 4.535, 18.194], [-0.856, 5.813, 18.161], [0.602, 8.05, 18.366], [0.541, 1.6, 18.378], [-3.328, 6.724, 18.352]]}}], "notes_on_the_results": {"notes": ["in 1 of its 2 cells the two crystals have mixed, so the interface isn't abrupt: the barrier there is that of the mixed layer found, and not of the contact's own crystal and face, and the interface energy includes the heat of that reaction, as far as this thin cell and short search let it go", "the search could add or remove atoms at the chemical potentials given, as if from a reservoir, and the interface energy includes what that gained; had the two crystals been their only source, with pure elements left over, the same cells would give 0.94 J/m², or less if those elements reacted in turn"]}, "run_times": ["structure search with the learned potential PET-MAD, 5 runs (135 to 248 atoms): 682 to 1,543 s each on 16 vCPUs (AMD EPYC).", "r²SCAN relaxation in our DFT code (248 atoms): 341 s on 60 vCPUs (AMD EPYC).", "r²SCAN single point in our DFT code (248 atoms): 552 s on 60 vCPUs (AMD EPYC).", "r²SCAN relaxation in our DFT code (135 atoms): 92 s on 16 vCPUs (Intel Xeon).", "r²SCAN single point in our DFT code (135 atoms): 125 s on 16 vCPUs (AMD EPYC)."]}